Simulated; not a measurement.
{"formula": "TaO2", "space_group": "I4_1/amd", "property": "Bader charges", "method": {"name": "r²SCAN, with Bader's analysis of the density", "program": "our DFT code", "known_error": "In our tests on over 100 crystals, our DFT code's and VASP's mean charges of an element differed by 0.01 e in the median, and by about 0.3 e at most, in perchlorates, where our DFT code's match a calculation with all the electrons."}, "notes": ["A Bader charge is not an oxidation state: in a salt it's usually smaller, and in an alloy it also counts how the atoms share the space.", "Our own script averages the atoms' charges, and gives any maximum of the density on a bond between two like atoms of a non-metal or metalloid to those atoms.", "Electrons between the atoms, as in an electride, count as an atom's unless the density has a maximum there.", "The values leave out spin–orbit coupling."], "values": {"mean_charges_e": {"Ta": 2.58, "O": -1.29}, "mean_basin_volumes_Å3": {"Ta": 10.1, "O": 12.6}}, "structure": {"origin_choice": 2, "cell": {"a": 4.012, "c": 8.752}, "sites": [["Ta", "4a", 0, 0.75, 0.125], ["O", "8e", 0, 0.25, 0.12]], "relaxed_in": "r²SCAN", "starting_structure": "a calculated one from the Alexandria database"}, "ground_state": {"method": "r²SCAN", "program": "our DFT code", "energy_above_hull_meV_per_atom": 113, "magnetic_order": "none"}, "notes_on_the_results": {"notes": ["The remaining notes are on the crystal's structure and ground state.", "Another structure of this formula, in space group I4_1/a, lies 73 meV per atom below the crystal."]}, "run_times": {"this_property": ["Our DFT code, r²SCAN single point with Bader charges (6 atoms, 1,152 k-points): 12 s on 4 vCPUs (AMD EPYC)."]}}